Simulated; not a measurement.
{"formula": "YbRuB4", "space_group": "Pbam", "property": "electric field gradients and quadrupole couplings", "method": {"name": "r²SCAN", "program": "dft", "known_error": "In our tests on 74 crystals, none a known magnet or with a U, 83 quadrupole couplings lay typically 10% from the measured ones, but small ones can be far off, and in four salts with nearly degenerate d orbitals Fe's Mössbauer splittings were mostly 1.6 to 3 times too large."}, "notes": ["The gradients are for atoms at rest. Vzz is the tensor's principal value of largest size. A coupling is the size of eQVzz/h, for the isotope's tabulated quadrupole moment Q (Stone, IAEA, INDC(NDS)-0833, 2021). A site's number counts its element's sites in the structure's order.", "Spin–orbit coupling is left out, which can move the gradients at and beside Yb. In our tests it moved some heavy elements' by next to nothing, and Bi's in Bi₂Se₃ by over half.", "The gradients are those of the magnetic state, whose order, uneven filling of the orbitals or slight distortion can give a site a gradient or an asymmetry that the structure's symmetry forbids. Where it makes a site's atoms differ, the largest is given. An NQR line leaves out the hyperfine field of that order, which would split it.", "The remaining notes are on the crystal's structure and ground state.", "r²SCAN binds trivalent Yb too weakly, by about 0.6 eV for each Yb atom beyond its usual error, and divalent YbCl₂ by 0.4, in our tests against measurement. It also puts Yb's filled 4f levels too high, which narrows the gap of a compound of divalent Yb or closes it."], "caution": "Some of these results are doubtful; see the notes after them.", "structure": {"cell": {"a": 5.927, "b": 11.467, "c": 3.493}, "sites": [["Yb", "4g", 0.1292, 0.1498, 0], ["Ru", "4g", 0.1379, 0.4099, 0], ["B", "4h", 0.0245, 0.6925, 0.5], ["B", "4h", 0.1133, 0.5474, 0.5], ["B", "4h", 0.135, 0.9696, 0.5], ["B", "4h", 0.2114, 0.8142, 0.5]], "relaxed_in": "r²SCAN", "starting_structure": "a calculated one from the Open Quantum Materials Database"}, "values": {"sites": {"Yb": {"Vzz_1e21_V_per_m2": null}, "Ru": {"Vzz_1e21_V_per_m2": 4.0, "asymmetry": 0.31, "isotope": "101Ru", "quadrupole_coupling_size_MHz": 44.5, "highest_NQR_line_MHz": 13.1}, "B1": {"Vzz_1e21_V_per_m2": -0.82, "asymmetry": 0.53, "Vzz_axis": "at 34° to its shortest bond (to B)", "isotope": "11B", "quadrupole_coupling_size_MHz": 0.804, "highest_NQR_line_MHz": 0.421}, "B2": {"Vzz_1e21_V_per_m2": 0.76, "asymmetry": 0.29, "Vzz_axis": "along c", "isotope": "11B", "quadrupole_coupling_size_MHz": 0.742, "highest_NQR_line_MHz": 0.376}, "B3": {"Vzz_1e21_V_per_m2": -0.88, "asymmetry": 0.57, "Vzz_axis": "at 38° to its shortest bond (to B)", "isotope": "11B", "quadrupole_coupling_size_MHz": 0.863, "highest_NQR_line_MHz": 0.454}, "B4": {"Vzz_1e21_V_per_m2": -0.7, "asymmetry": 0.7, "Vzz_axis": "towards a neighbouring B", "isotope": "11B", "quadrupole_coupling_size_MHz": 0.684, "highest_NQR_line_MHz": 0.369}}}, "ground_state": {"method": "r²SCAN", "program": "dft", "energy_above_hull_meV_per_atom": 0, "magnetic_order": "antiferromagnetic"}, "notes_on_the_results": {"notes": ["In 10²¹ V/m², Vzz comes out as −8.59 (asymmetry 0.22) at Yb. That isn't given as a value, since the f shell may be partly filled, and this calculation can't be relied on for which of its orbitals are filled.", "By Löwdin's projections, B1's p orbital along the axis of Vzz holds 0.87 electrons, and the two across it 0.81 each on average; B2's p orbital along the axis of Vzz holds 0.85 electrons, and the two across it 0.85 each on average; B3's p orbital along the axis of Vzz holds 0.88 electrons, and the two across it 0.81 each on average. These counts move charge from anions to cations, so they compare only between sites with like neighbours, and to about 0.03 electron. In our tests an imbalance of under 0.2 electron followed the gradient poorly.", "At Ru, a coarser mesh of k-points may change the gradient by up to a quarter, or by 0.04 × 10²¹ V/m² where it is small.", "The remaining notes are on the crystal's structure and ground state.", "DFT often gives a metal weak moments that the real one lacks, so this one's may not be real.", "Spin–orbit coupling takes the ground state's density of states at the Fermi level from 0.48 to 0.66 per eV per atom. So large a change may come from a sharp peak, and is then unreliable."]}, "run_times": {"this_property": ["r²SCAN single point with electric field gradients, 2 runs (48 atoms, spin-polarised): 2.3 min (108 k-points) and 3.8 min (224 k-points) on 16 vCPUs (AMD EPYC).", "r²SCAN single point (48 atoms, 180 k-points, spin-polarised): 2.9 min on 16 vCPUs (AMD EPYC).", "Together these used 2.4 vCPU-hours."]}}